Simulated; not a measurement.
{"formula": "Y3Pt2", "space_group": "P-3m1", "property": "optical response and colour of a metal", "method": {"name": "r²SCAN", "program": "dft", "known_error": "In our tests on 21 metals, its reflectance near 633 nm missed the measured one by 4 percentage points in the median, but by 19 to 28 in copper, TiN and AuAl₂, and in an earlier test by 38 in VN."}, "notes": ["The spectrum is that of independent particles, without local fields or spin–orbit coupling. The free electrons' damping isn't calculated, but taken as 0.1 eV. The transitions between bands are smeared by 0.1 eV, and their lifetimes, which would smooth peaks and dips, are left out.", "A reflectance is a flat surface's at normal incidence, and the colour is that of its mirror reflection in daylight. They and ε are means over polarisations. The film is free-standing and has that mean ε, and the sunlight is AM1.5G. The sphere is far smaller than the wavelength, and a value for a range is a mean over photon energy.", "The lowest plasmon is taken as the first energy at which ε₁ rises through zero with an ε₂ under 2, or under 5 if that zero is sharp. The strongest peak of energy loss can lie far higher. Over 8 eV ε₁ often grazes zero, so the plasmon can be many eV wide, and another zero could have counted. Its energy hasn't been tested against measurement."], "structure": {"cell": {"a": 4.856, "c": 6.031}, "sites": [["Y", "1a", 0, 0, 0], ["Y", "2d", "1/3", "2/3", 0.3355], ["Pt", "2d", "1/3", "2/3", 0.8242]], "relaxed_in": "r²SCAN", "starting_structure": "a calculated one from the Alexandria database"}, "values": {"unscreened_plasma_energy_of_free_electrons_eV": 3.87, "least_unscreened_plasma_energy_over_polarisations_eV": 3.79, "polarisation_of_plasmon_and_onset": "none, as they are those of the mean ε", "lowest_plasmon_eV": 12.03, "interband_onset_eV": null, "reflectance_percent": {"450 nm": 30, "550 nm": 49, "633 nm": 53, "650 nm": 54}, "permittivity_at_633_nm": {"ε1": -3.7, "ε2": 13}, "interband_ε2": {"0.5 eV": 39, "0.75 eV": 28, "1 eV": 22, "1.25 eV": 23, "1.5 eV": 22, "2 eV": 12, "3 eV": 6.6, "5 eV": 11}, "plasmonic_quality_−ε1/ε2_at_633_nm": 0.29, "colour_CIELAB": {"L*": 75, "a*": -2, "b*": 19, "C*": 19}, "sunlight_absorbed_by_an_opaque_piece_percent": 47, "daylight_through_a_10_nm_film_percent": 40, "width_of_hyperbolic_range_eV": 0.0, "absorption_of_a_small_sphere_in_water_um2_per_um3": {"400 to 700 nm": 26, "700 to 1350 nm": 6.8}, "mean_interband_ε2_from_800_to_2500_nm": 26}, "ground_state": {"method": "r²SCAN", "program": "dft", "energy_above_hull_meV_per_atom": 29, "magnetic_order": "none"}, "notes_on_the_results": {"notes": ["The free electrons' plasma energy is 3.87 eV (3.8 across c and 4.0 along c). The mean ε₁ first rises through zero at 2.66 eV, but with an ε₂ of 5.8 that is too damped to count as a plasmon. The lowest zero that is sharp, or has little loss, is the plasmon at 12.03 eV. By axis, the lowest plasmons are: 2.71 eV across c and none under 8 eV (a zero at 1.14 eV is too damped) along c.", "Up to 8 eV, the mean ε₂ of the transitions between bands has a local peak of 11 at 5.0 eV. It is already over 1 at 0.3 eV, the lowest energy that is looked at, so no onset is given. A clear window, in which it stays under 1 just above the plasmon, is looked for only where the plasmon lies under 5 eV.", "At 633 nm, depending on the polarisation, it reflects 52% across c and 54% along c, a contrast of 2 points.", "Between 0.5 and 5 eV, a small sphere of it in water absorbs with its most prominent peak at 2.63 eV, where its cross-section for each volume is 39 μm² per μm³ and ε is −1.5 + 5.7i for the polarisation that absorbs most. The sphere's plasmon needs ε₁ near −3.5 and a small ε₂.", "From 5.07 eV to 5.37 eV, ε₁ is negative for one polarisation and positive for another, and that is the widest of several such stretches. But to count as hyperbolic it has to be larger in size than ε₂ in both, and no such range is 0.05 eV wide. Within that stretch it comes nearest at 5.12 eV, where ε is 0.52 + 10i across c and −0.60 + 11i along c.", "The remaining notes are on the crystal's structure and ground state.", "Another structure of this formula, one built by analogy with a form of Y₃Pd₂, in space group R-3, lies 19 meV per atom below the crystal."]}, "run_times": {"this_property": ["r²SCAN single point with independent-particle optics (5 atoms, 525 k-points, 95 bands, k·p interpolation between the k-points): 59 s on 4 vCPUs (Intel Xeon)."]}}